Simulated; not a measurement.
{"formula": "Pd3TiSe4", "space_group": "P-43m", "property": "band gap", "method": {"name": "HSE06, without phonons or spin–orbit coupling", "program": "dft", "known_error": "In our tests HSE06 closed several narrow gaps, of up to 0.3 eV, and an optical one of 0.75 eV. A zero can also be false where the real crystal has a lower symmetry."}, "notes": ["The calculation keeps the crystal's symmetry, so it could miss a gap that needs orbitals or charges to order, or atoms to pair."], "structure": {"cell": {"a": 5.749}, "sites": [["Pd", "3c", 0, 0.5, 0.5], ["Ti", "1b", 0.5, 0.5, 0.5], ["Se", "4e", 0.253, 0.253, 0.253]], "relaxed_in": "r²SCAN+rVV10", "starting_structure": "a calculated one from the Alexandria database"}, "values": {"band_gap_eV": 0.0}, "ground_state": {"method": "r²SCAN+rVV10", "program": "dft", "energy_above_hull_meV_per_atom": 161, "band_gap_eV": 0.0, "magnetic_order": "none"}, "run_times": {"this_property": ["HSE06 single point with band energies (8 atoms, 5×5×5 k-mesh, bands at 6 k-points): 41 s on 16 vCPUs (AMD EPYC).", "HSE06 single point (8 atoms, 5×5×5 k-mesh): 25 s on 16 vCPUs (AMD EPYC).", "Together these used 18 vCPU-minutes."]}}